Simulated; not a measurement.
{"formula": "Cs3NaTc2O8", "space_group": "C2/m", "property": "a calculation that gave no result", "of": {"calculation": "magnetocrystalline anisotropy", "settings": {"functional": "r2SCAN", "self-consistent": false}}, "method": {"name": "magnetocrystalline anisotropy, for the crystal as relaxed in r²SCAN", "program": "dft"}, "notes": ["The remaining notes are on the crystal's structure and ground state.", "r²SCAN can choose the wrong magnetic order, or give one to a crystal that really has none."], "caution": "The crystal's structure or ground state is in some doubt; see the notes after the results.", "structure": {"cell": {"a": 10.917, "b": 6.284, "c": 8.249, "beta": 91.29}, "sites": [["Cs", "2a", 0, 0, 0], ["Cs", "4i", 0.3369, 0, 0.6675], ["Na", "2c", 0, 0, 0.5], ["Tc", "4i", 0.332, 0, 0.2334], ["O", "4i", 0.1833, 0, 0.3162], ["O", "4i", 0.3434, 0, 0.0227], ["O", "8j", 0.0961, 0.2646, 0.6912]], "relaxed_in": "r²SCAN", "starting_structure": "a calculated one from the Alexandria database"}, "ground_state": {"method": "r²SCAN", "program": "dft", "energy_above_hull_meV_per_atom": 14, "magnetic_order": "antiferromagnetic"}, "notes_on_the_results": {"notes": ["The anisotropy is not settled, since second variation couldn't be solved, and self-consistent runs alone aren't made for an order of so low a symmetry. The finest k-mesh has 64 points, with a smearing of 0.05 eV.", "The remaining notes are on the crystal's structure and ground state.", "The crystal's relaxation began in space group P-3m1 with 14 atoms in the primitive cell, and didn't keep that symmetry.", "Without a U, the gap in r²SCAN of a compound with moments on an open d shell can be several times too narrow."]}, "run_times": {"this_calculation": ["r²SCAN single point with force-theorem magnetic anisotropy, stopped by an error (14 atoms, 64 k-points, spin-polarised): 30 s on 16 vCPUs (AMD EPYC).", "r²SCAN single point (14 atoms, 64 k-points, spin-polarised): 2.2 min on 4 vCPUs (Intel Xeon).", "pymatgen, Ewald sums of magnetic dipoles: 1 s on 4 vCPUs (AMD EPYC).", "Together these used 17 vCPU-minutes."]}}